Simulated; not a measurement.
{"formula": "RbNi4(PO4)3", "space_group": "Pnnm", "property": "electric field gradients and quadrupole couplings", "method": {"name": "r²SCAN+U (U = 2.4 eV on Ni)", "program": "our DFT code", "known_error": "In our tests on 74 crystals, none a known magnet or with a U, 83 quadrupole couplings lay typically 10% from the measured ones, but small ones can be far off, and in four salts with nearly degenerate d orbitals Fe's Mössbauer splittings were mostly 1.6 to 3 times too large."}, "notes": ["The gradients are for atoms at rest. Vzz is the tensor's principal value of largest size. A coupling is the size of eQVzz/h, for the isotope's tabulated quadrupole moment Q (Stone, IAEA, INDC(NDS)-0833, 2021). A site's number counts its element's sites in the structure's order.", "The gradients are those of the magnetic state, whose order, uneven filling of the orbitals or slight distortion can give a site a gradient or an asymmetry that the structure's symmetry forbids. Where it makes a site's atoms differ, the largest is given. An NQR line leaves out the hyperfine field of that order, which would split it.", "The remaining notes are on the crystal's structure and ground state.", "In our tests on oxides of divalent Mn or Ni, the gap in r²SCAN with a U was mostly too narrow, by up to 1.8 eV.", "r²SCAN+U can choose the wrong magnetic order, or give one to a crystal that really has none."], "caution": "Some of these results are doubtful; see the notes after them.", "structure": {"cell": {"a": 9.491, "b": 16.373, "c": 6.178}, "sites": [["Rb", "4g", 0.1954, 0.0324, 0], ["Ni", "4g", 0.0322, 0.5923, 0], ["Ni", "4g", 0.4876, 0.6431, 0], ["Ni", "8h", 0.2463, 0.7954, 0.2499], ["P", "4g", 0.0484, 0.2221, 0], ["P", "4g", 0.2962, 0.4625, 0], ["P", "4g", 0.4634, 0.1631, 0], ["O", "4g", 0.1114, 0.3115, 0], ["O", "4g", 0.1132, 0.7731, 0], ["O", "4g", 0.1363, 0.4797, 0], ["O", "4g", 0.3676, 0.5445, 0], ["O", "4g", 0.3744, 0.8251, 0], ["O", "4g", 0.3902, 0.2518, 0], ["O", "8h", 0.0838, 0.6184, 0.2987], ["O", "8h", 0.1081, 0.1849, 0.2087], ["O", "8h", 0.157, 0.9082, 0.304]], "relaxed_in": "r²SCAN+U (U = 2.4 eV on Ni)", "starting_structure": "a calculated one from the Materials Project"}, "values": {"sites": {"Rb": {"Vzz_1e21_V_per_m2": 7.29, "asymmetry": 0.52, "Vzz_axis": "at 86° to its shortest bond (to O)", "isotope": "87Rb", "quadrupole_coupling_size_MHz": 23.5, "highest_NQR_line_MHz": 12.3}, "Ni1": {"Vzz_1e21_V_per_m2": -5.42, "asymmetry": 0.65, "isotope": "61Ni", "quadrupole_coupling_size_MHz": 21.2, "highest_NQR_line_MHz": 11.3}, "Ni2": {"Vzz_1e21_V_per_m2": -4.2, "asymmetry": 0.05, "isotope": "61Ni", "quadrupole_coupling_size_MHz": 16.4, "highest_NQR_line_MHz": 8.22}, "Ni3": {"Vzz_1e21_V_per_m2": 2.66, "asymmetry": 0.55, "isotope": "61Ni", "quadrupole_coupling_size_MHz": 10.4, "highest_NQR_line_MHz": 5.47}, "P1": {"Vzz_1e21_V_per_m2": 2.3, "asymmetry": 0.86}, "P2": {"Vzz_1e21_V_per_m2": -1.67, "asymmetry": 0.69}, "P3": {"Vzz_1e21_V_per_m2": -3.01, "asymmetry": 0.95}, "O1": {"Vzz_1e21_V_per_m2": 6.3, "asymmetry": 0.42, "isotope": "17O", "quadrupole_coupling_size_MHz": 3.9, "highest_NQR_line_MHz": 1.13}, "O2": {"Vzz_1e21_V_per_m2": 9.1, "asymmetry": 0.59, "isotope": "17O", "quadrupole_coupling_size_MHz": 5.63, "highest_NQR_line_MHz": 1.59}, "O3": {"Vzz_1e21_V_per_m2": 9.48, "asymmetry": 0.48, "isotope": "17O", "quadrupole_coupling_size_MHz": 5.87, "highest_NQR_line_MHz": 1.69}, "O4": {"Vzz_1e21_V_per_m2": 10.8, "asymmetry": 0.22, "isotope": "17O", "quadrupole_coupling_size_MHz": 6.7, "highest_NQR_line_MHz": 1.99}, "O5": {"Vzz_1e21_V_per_m2": 9.11, "asymmetry": 0.71, "isotope": "17O", "quadrupole_coupling_size_MHz": 5.64, "highest_NQR_line_MHz": 1.56}, "O6": {"Vzz_1e21_V_per_m2": 9.02, "asymmetry": 0.05, "isotope": "17O", "quadrupole_coupling_size_MHz": 5.58, "highest_NQR_line_MHz": 1.67}, "O7": {"Vzz_1e21_V_per_m2": 9.88, "asymmetry": 0.14, "isotope": "17O", "quadrupole_coupling_size_MHz": 6.12, "highest_NQR_line_MHz": 1.83}, "O8": {"Vzz_1e21_V_per_m2": 8.95, "asymmetry": 0.44, "isotope": "17O", "quadrupole_coupling_size_MHz": 5.54, "highest_NQR_line_MHz": 1.6}, "O9": {"Vzz_1e21_V_per_m2": 8.21, "asymmetry": 0.43, "isotope": "17O", "quadrupole_coupling_size_MHz": 5.08, "highest_NQR_line_MHz": 1.47}}}, "ground_state": {"method": "r²SCAN+U", "program": "our DFT code", "energy_above_hull_meV_per_atom": 4, "magnetic_order": "ferrimagnetic"}, "notes_on_the_results": {"notes": ["The gradient at Ni1, Ni2 and Ni3 is less sure than the known error says. In our repeats of gradients over 0.3 × 10²¹ V/m² that passed our other checks, our DFT code's and VASP's sizes differed by over a quarter at 17 of 48 sites of Ni and 12 of 44 of Ir, against 4% of all others.", "Where the asymmetry is near 1, Vzz's sign and axis say little."]}, "run_times": {"this_property": ["Our DFT code, r²SCAN+U single point with electric field gradients (80 atoms, 40 k-points, spin-polarised): 5.9 min on 16 vCPUs (Intel Xeon)."]}}